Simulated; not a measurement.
{"formula": "PtSnSe4", "space_group": "P2/m", "property": "large polarons", "method": {"name": "r²SCAN+rVV10, by Fröhlich's model and Feynman's solution of it, from the band masses, the Born charges and the vibrations at Γ, with the response to a field in r²SCAN", "program": "dft", "known_error": "In our tests on six simple semiconductors and halides, the electrons' coupling lay within 20% of the value that follows from measurements in five (listed by Devreese, arXiv:cond-mat/0004497) and was half of it in CuCl (whose measured phonon we took from memory), and holes, edges of d or f bands and compounds of Pb, Bi or Po weren't tested."}, "notes": ["Spin–orbit coupling is left out. Where an edge is made of the levels of Pt or Sn or Se, other than s levels, it can change that carrier's mass severalfold, and the other values change with the mass.", "Masses are in electron masses, at the polar phonons' energy from each band edge, and α is the Fröhlich coupling. The model leaves out short-range forces, which can trap a carrier whatever its α.", "Here k is in the reciprocal vectors of the cell that is given."], "caution": "Some of these results are doubtful; see the notes after them.", "values": {"electron_frohlich_coupling": null, "electron_polaron_binding_meV": null, "electron_polaron_mass_m_e": null, "hole_frohlich_coupling": 0.418, "hole_polaron_binding_meV": 8.6, "hole_polaron_mass_m_e": 0.45, "mean_longitudinal_polar_phonon_meV": 20}, "structure": {"cell": {"a": 6.519, "b": 3.78, "c": 5.784, "beta": 91.2}, "sites": [["Pt", "1a", 0, 0, 0], ["Sn", "1e", 0.5, 0.5, 0], ["Se", "2m", 0.3171, 0, 0.2601], ["Se", "2n", 0.1432, 0.5, 0.763]], "relaxed_in": "r²SCAN+rVV10", "starting_structure": "a calculated one from the Open Quantum Materials Database"}, "ground_state": {"method": "r²SCAN+rVV10", "program": "dft", "energy_above_hull_meV_per_atom": 13, "magnetic_order": "none"}, "notes_on_the_results": {"notes": ["ε∞ is 13.11 and ε₀ is 17.8, and 1/ε∞ − 1/ε₀, as a mean over directions, is 0.0188. The longitudinal polar modes that screen most lie between 12 and 29 meV.", "Electrons, at a point near k = (0.2, 0.28, −0.18): the conductivity mass is 0.46, and α uses ⟨√m⟩² = 0.52. Summed over the polar modes, α is 0.36, and with a mean phonon of 20 meV the length √(ħ/2mω) is 19.0 Å. The polaron is bound by 7.4 meV, and its mass is 0.49. With the band's anisotropy, the coupling is taken to add to the polaron's mass as α = 0.42 would in a round band. By direction and band, the masses run from about 0.28 to 1.9 or more, so one mass stands for them only roughly. None of these numbers for the electrons counts as a value, since in r²SCAN+rVV10 another valley at the zone-boundary point k = (0, 0.5, 0), or a flat stretch of the band, lies within 0.05 eV of their edge, and the model leaves that out.", "Holes, at Γ: the conductivity mass is 0.40, and α uses ⟨√m⟩² = 0.63. Summed over the polar modes, α is 0.42, and with a mean phonon of 20 meV the length √(ħ/2mω) is 17.2 Å. The polaron is bound by 8.6 meV, and its mass is 0.45. With the band's anisotropy, the coupling is taken to add to the polaron's mass as α = 0.67 would in a round band. By direction and band, the masses run from about 0.14 to 3.7 or more, so one mass stands for them only roughly.", "With so narrow a calculated gap, ε∞ and a light band's mass can be far off, and the polarons' values with them.", "The remaining notes are on the crystal's structure and ground state.", "The crystal's relaxation moved far from the starting structure.", "The crystal lies 13 meV per atom above another structure of this formula, one from our own calculations in space group P-1.", "At its size, the gap in r²SCAN+rVV10 is typically 20 to 40% too narrow, by our tests, and can be under half the real one."]}, "run_times": {"this_property": ["r²SCAN+rVV10 finite-difference Γ-point phonons with their ground state (6 atoms, 168 k-points): 44 s on 16 vCPUs (Intel Xeon).", "r²SCAN DFPT permittivity and Born charges with their ground state (6 atoms, 168 k-points, 672-point k-mesh for the density and further k-points of its own for the field's response): 69 s on 16 vCPUs (AMD EPYC).", "r²SCAN+rVV10 single point with band energies (6 atoms, 168 k-points, bands at 393 k-points): 8 s on 16 vCPUs (Intel Xeon).", "r²SCAN+rVV10 single point with band energies, 5 runs (6 atoms, 168 k-points): from 13 s (bands at 1 k-point) to 18 s (bands at 105 k-points) on 4 vCPUs (Intel Xeon), summing to 77 s.", "Together these used 37 vCPU-minutes."]}}